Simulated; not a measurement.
{"formula": "Ag2Au5Al", "space_group": "Pbam", "property": "relaxed structure and formation energy", "method": {"name": "r²SCAN", "program": "dft", "known_error": "On alloys and other crystals with few anions or none in our tests, it missed measured formation enthalpies by 0.05 eV per atom and volumes by 1.5% on average. Its competing phases and elements may have used any of our builds. Put on one zero, their energies agreed within 0.13 meV per atom in nine of ten, but about one magnetic run in fifty ended in another state."}, "notes": ["A learned potential took the relaxation's first steps, and DFT finished it. No distortion of lower symmetry was looked for, except any that an order of spins or orbitals brings, so the crystal may be unstable against one.", "The values with spin–orbit coupling rest on a further run, with no atom moved. All the others leave it out.", "The hull is built from a list of measured and predicted phases of these elements, in the same method. Most of those were relaxed by a learned potential and then loosely by DFT, which in a few left the potential's cell as it was.", "In our tests the cohesive energies of 22 transition metals missed by 0.4 eV per atom on average, and a compound carries its elements' errors in proportion.", "The states at the Fermi level are averaged over about 0.1 eV.", "A label such as Au1 counts that element's sites, in the structure's order.", "The formation energy is relative to fcc Ag, fcc Au and fcc Al.", "Our list of phases has no other structure of this formula, so none was compared."], "values": {"formation_energy_eV_per_atom": -0.147, "energy_above_hull_meV_per_atom": 20, "cohesive_energy_eV_per_atom": 3.45, "band_gap_eV": 0.0, "states_at_fermi_level_per_eV_per_atom": 0.28, "unenhanced_sommerfeld_coefficient_mJ_per_K2_per_mol_of_atoms": 0.67, "density_g_per_cm3": 14.82, "volume_Å3_per_atom": 17.19, "magnetic_order": "none", "formation_energy_with_spin_orbit_eV_per_atom": -0.148, "band_gap_with_spin_orbit_eV": 0.0, "states_at_fermi_level_with_spin_orbit_per_eV_per_atom": 0.29, "dimensions_of_bonding": 3, "is_polar": false, "nearest_neighbours_Å": {"Au–Al": 2.63, "Ag–Au": 2.83}, "neighbours": {"Ag": "10 Au at 2.83 to 2.91 Å and 2 Al at 3.24 Å", "Au1": "2 Al at 2.82 Å, 4 Ag at 2.90 Å and 6 Au (4 at 2.99 and 2 at 3.03 Å) [cuboctahedron]", "Au2": "2 Al at 2.66 Å, 4 Ag (2 at 2.83, 1 at 2.90 and 1 at 2.91 Å) and 7 Au at 2.93 to 3.27 Å", "Au3": "1 Al at 2.63 Å, 7 Au at 2.85 to 3.27 Å and 4 Ag (2 at 2.85 and 2 at 2.86 Å)", "Al": "8 Au (2 at 2.63, 4 at 2.66 and 2 at 2.82 Å) and 4 Ag at 3.24 Å [distorted cuboctahedron]"}, "shortest_distances_of_other_pairs_Å": {"Ag–Ag": 3.69}, "lowest_mixture_of_other_formulas": [{"formula": "AgAu", "space_group": "P4/mmm", "share_of_atoms": 0.5, "formation_energy_eV_per_atom": -0.079, "structure_is_by_analogy": true}, {"formula": "Au8Al3", "space_group": "R-3c", "share_of_atoms": 0.344, "formation_energy_eV_per_atom": -0.274, "structure_is_from": "the Materials Project"}, {"formula": "Au4Al", "space_group": "P2_13", "share_of_atoms": 0.156, "formation_energy_eV_per_atom": -0.212, "structure_is_from": "the Materials Project"}], "energy_above_that_mixture_meV_per_atom": 20}, "structure": {"cell": {"a": 5.638, "b": 11.279, "c": 4.325}, "sites": [["Ag", "4g", 0.1851, 0.1444, 0], ["Au", "2b", 0, 0, 0.5], ["Au", "4g", 0.1922, 0.4015, 0], ["Au", "4h", 0.0364, 0.7322, 0.5], ["Al", "2d", 0, 0.5, 0.5]], "relaxed_in": "r²SCAN", "before_relaxation": {"source": "a calculated one from the Alexandria database", "space_group": "Pbam", "cell": {"a": 5.672, "b": 11.427, "c": 4.364}, "sites": [["Ag", "4g", 0.1866, 0.1438, 0], ["Au", "2b", 0, 0, 0.5], ["Au", "4g", 0.1936, 0.4004, 0], ["Au", "4h", 0.0366, 0.7322, 0.5], ["Al", "2d", 0, 0.5, 0.5]]}}, "notes_on_the_results": {"notes": ["No lower state came from starting with parallel spins."]}, "run_times": {"relaxation_and_ground_state": ["The learned potential PET-MAD, first guess at the structure, which DFT may not use (16 atoms): 17 s on 4 vCPUs (AMD EPYC).", "r²SCAN single point, 2 runs (16 atoms): 16 s (120 k-points, light settings) and 20 s (32 k-points, spin-polarised) on 4 vCPUs (AMD EPYC).", "r²SCAN single point, 3 runs (16 atoms): from 8 s (120 k-points, spin-polarised, light settings) to 16 s (336 k-points) on 16 vCPUs, summing to 37 s.", "r²SCAN relaxation, 2 runs (16 atoms): 20 s (140 k-points, 6 steps) and 31 s (336 k-points, 5 steps) on 16 vCPUs.", "r²SCAN single point with band energies (16 atoms, 180 k-points, bands at 177 k-points): 19 s on 16 vCPUs (AMD EPYC).", "r²SCAN single point with density of states (16 atoms, 64 k-points, 512-point k-mesh for the density of states): 13 s on 16 vCPUs (AMD EPYC).", "r²SCAN+SOC single point with density of states (16 atoms, 64 k-points, 512-point k-mesh for the density of states): 49 s on 16 vCPUs (AMD EPYC).", "Together these used 49 vCPU-minutes."]}}